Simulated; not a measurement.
{"step": "MoCp(CO)(NO)* → MoCp(CO)* + NO*", "abbreviations": {"Cp": "cyclopentadienyl, C5H5"}, "face": "Mo(111)", "about": "Part of a network of reactions for the thermal atomic layer deposition of Mo on itself. The slab was cut from the crystal at rev-vdW-DF2's lattice (a = 3.149 Å), and is 9.7 Å thick, with its lowest 50% of atoms held. In rev-vdW-DF2 its surface energy is 8% above that of the lowest face that was tried, (110). In rev-vdW-DF2's tests of this slab with Cl, CO and an adatom, a finer k-mesh than the energies' moved an energy of adsorption by up to 0.03 eV (1.5%), a wider cell (where the site was the same) by 0.010 eV (0.6%), and more held layers by 0.06 eV (3.7%), where the percentages are of those energies' mean size.", "method": "Plane-wave PAW DFT in our DFT code. rev-vdW-DF2 made the structures and vibrations, from starts that learned potentials proposed, and r²SCAN+rVV10, optB88-vdW and RPBE are single points on those structures. optB88-vdW is close kin to rev-vdW-DF2, so their agreement shows little, and RPBE has no dispersion, so it binds large fragments too weakly. A star marks what is adsorbed. Each fragment is alone in its cell on a clean face, where a film that grows is crowded and rough. Energies are electronic, with no zero-point energy unless they say so. The slab is Mo108, with its lowest 54 atoms held, in a cell of 1.55 nm² by 27.5 Å, with a dipole correction. Its k-mesh is 2×2 shifted for structures and 2×2 shifted for energies, which are extrapolated from a Gaussian smearing of 0.2 eV. Each energy had a search for lower electronic states. rev-vdW-DF2's also tested for a magnet, and the other methods have spin only where it found one. Wavenumbers are with the slab held still, so by the reduced mass the stretch of a bond to one of its atoms is too low, by up to about half where that atom is much the lighter. Reactants and products are each at their lowest found, and apart, from runs that aren't among those timed here. Atoms count as bonded within 1.22 times the sum of their covalent radii plus 0.1 Å, and hollows of different stacking aren't told apart.", "search": "The learned potential PET-MAD began 18 scans and 40 guesses with the bonds half made, and refined the lowest, which it also tried at 24 other places. Another learned potential climbed from 32 copies of the lowest tops. DFT tried 2 of the lowest paths, and a lower one may exist. Moves between sites and conformers are taken to be faster than the step. One calculator jumped between all these structures, which is the likely cause of any warning on its trajectory's energy.", "known_errors": ["Against 15 barriers of small molecules on Ru, Rh, Ir and NiAl, derived from measurements (three are those of functionals that match molecular beams, one of them RPBE), the mean absolute error was 0.41 eV (46% of the mean size) in rev-vdW-DF2, 0.50 (55%) in r²SCAN+rVV10, 0.35 (39%) in optB88-vdW and 0.16 (18%) in RPBE. On average rev-vdW-DF2 put the 7 from the gas 0.56 eV (77%) too low, the 5 splittings on the surface 0.29 eV (31%) too low and the 3 recombinations 0.28 eV (22%) too high. In rev-vdW-DF2, 29 differences between them of over 0.2 eV (0.87 on average) were 58% off, and 86% had the right sign. So rev-vdW-DF2 missed our pass mark (0.2 eV and 25%, with differences under 50% off and 85% right in sign). RPBE met it. Trends between faces are barely tested. No measured case had a halogen, a precursor or a large ligand, or was on Mo or a silicide.", "In all 26 whole reactions that were checked against tabulated enthalpies (of metal halides, carbonyls and RuO₄), all four methods put the way from the gaseous precursor to the film too far uphill, by a mean 1.6 to 1.9 eV a molecule (47% to 57% of the mean size). Their spread doesn't show this error, and how it's shared among the steps is unknown.", "A random 162 steps were searched again on PET-MAD alone, about three times as hard and from another seed. In rev-vdW-DF2 its top was over 0.1 eV lower (about 14% of a typical barrier) in 24, and that much higher in 11. Only 10 of the lower ones were converged saddles that lead to the products, and those were at most 0.5 eV lower.", "As a test of the program alone, VASP made r²SCAN+rVV10 single points on the same structures for 1099 steps of smaller fragments without spin. Its barriers differed from our DFT code's by a mean 0.004 eV (0.6% of their mean size), and by at most 0.03."], "outcome": "The top is a saddle that was converged on DFT's forces, with a negative curvature along its mode. DFT relaxations from its two sides gave the structures before and after it. Those could stop at 0.05 eV/Å, so either may be a shelf and no true minimum.", "top_above_the_reactants_eV": {"rev-vdW-DF2": 0.24, "r²SCAN+rVV10": 0.25, "optB88-vdW": 0.38, "RPBE": 0.61, "range": "0.37 eV, 100% of their mean size (0.14 eV without RPBE)"}, "reaction_energy_eV": {"rev-vdW-DF2": 0.0, "r²SCAN+rVV10": -0.05, "optB88-vdW": 0.06, "RPBE": 0.21, "range": "0.26 eV, of values near zero (0.11 eV without RPBE)", "signs": "differ"}, "rates": {"about": "By transition-state theory, at kT/h over the highest in free energy of the top and the two sides, with no tunnelling, diffusion or count of equivalent paths. Where two fragments meet, a constant is per site, and is to be multiplied by both coverages. The adsorbate's atoms vibrate harmonically on a rigid slab, with imaginary modes and those under 50 cm⁻¹ raised to that, which understates the entropy of what is loosely bound.", "°C": [200, 300, 400], "forward": {"rev-vdW-DF2_zero_point_change_to_the_top_eV": -0.14, "rev-vdW-DF2_prefactor_over_the_top_at_300_°C_per_s": "8.7e+11", "log10_rate_constant_per_s": {"rev-vdW-DF2": [10.9, 11.1, 11.3], "r²SCAN+rVV10": [10.8, 11.0, 11.2], "optB88-vdW": [9.4, 9.9, 10.2], "RPBE": [6.9, 7.9, 8.5], "range": [4.0, 3.2, 2.8], "range_without_RPBE": [1.5, 1.2, 1.1]}}, "backward": {"rev-vdW-DF2_zero_point_change_to_the_top_eV": -0.08, "rev-vdW-DF2_prefactor_over_the_top_at_300_°C_per_s": "3.9e+11", "log10_rate_constant_per_s": {"rev-vdW-DF2": [9.9, 10.2, 10.4], "r²SCAN+rVV10": [9.3, 9.7, 10.0], "optB88-vdW": [9.0, 9.5, 9.8], "RPBE": [8.1, 8.8, 9.2], "range": [1.8, 1.4, 1.2], "range_without_RPBE": [0.9, 0.7, 0.6]}}}, "in_rev-vdW-DF2": {"apart": {"MoCp(CO)(NO)*": "Mo to 4 Mo; C to 3 Mo; O to 2 Mo; N to 2 Mo; O to 1 Mo", "MoCp(CO)*": "Mo to 7 Mo; C to 1 Mo (×6); O to 2 Mo", "NO*": "N to 4 Mo; O to 1 Mo"}, "along_the_path": {"before": {"eV_against_the_top_on_the_structures_mesh": -0.09, "parting_Mo1–N14_Å": 2.3, "bonded": "Mo to 7 Mo; C to 1 Mo (×2); C to 2 Mo (×3); O to 2 Mo; N to 2 Mo; O to 1 Mo"}, "top": {"eV_against_the_top_on_the_structures_mesh": 0.0, "parting_Mo1–N14_Å": 3.15, "bonded": "Mo to 7 Mo; C to 1 Mo (×2); C to 2 Mo (×3); O to 2 Mo; N to 3 Mo; O to 1 Mo"}, "after": {"eV_against_the_top_on_the_structures_mesh": -0.13, "parting_Mo1–N14_Å": 3.61, "bonded": "Mo to 7 Mo; C to 1 Mo (×2); C to 2 Mo (×3); O to 2 Mo; N to 4 Mo; O to 1 Mo"}}, "at_the_top": {"bonds_to_the_slab_Å": {"Mo1–Mo(s)": [2.6, 2.69, 2.72, 2.91, 2.92, 3.06, 3.19], "C4–Mo(s)": [2.39], "C6–Mo(s)": [2.37, 2.43], "C8–Mo(s)": [2.33, 2.48], "C10–Mo(s)": [2.37], "C12–Mo(s)": [2.09, 2.15], "O13–Mo(s)": [2.2, 2.25], "N14–Mo(s)": [2.02, 2.02, 2.53], "O15–Mo(s)": [2.06]}, "own_bonds_Å": {"Mo1–C2": 2.15, "Mo1–C4": 2.41, "C2–C4": 1.46, "C4–C6": 1.49, "C6–C8": 1.5, "Mo1–C10": 2.48, "C2–C10": 1.45, "C8–C10": 1.5, "Mo1–C12": 2.12, "C12–O13": 1.33, "N14–O15": 1.35}, "bader_charge_e": -2.93, "bader_charges_e": {"Mo1": 0.64, "C2": -0.19, "C4": -0.26, "C6": -0.28, "C8": -0.29, "C10": -0.28, "C12": -0.13, "O13": -1.12, "N14": -0.6, "O15": -0.63}, "work_function_eV": {"clean": 4.27, "with_it": 4.15}, "d_band_centre_of_the_bonded_atoms_when_clean_eV": -0.15, "largest_move_of_a_slab_atom_Å": 0.37, "wavenumbers_cm-1": "48 121 135 140 166 180 195 202 222 278 294 302 335 365 369 380 393 493 526 532 565 662 695 718 748 758 834 846 875 908 949 958 995 1011 1067 1180 1211 1220 1288 1294 2909 2943 2999 3028 3093", "structure_Å": "Mo1 0.00 0.00 1.00; C2 -0.97 -0.42 2.88; H3 -0.40 -0.07 3.74; C4 -0.93 -1.77 2.34; H5 -0.37 -2.56 2.86; C6 -2.21 -2.04 1.62; H7 -2.76 -2.96 1.85; C8 -2.97 -0.74 1.59; H9 -4.04 -0.76 1.85; C10 -2.10 0.27 2.28; H11 -2.52 1.16 2.77; C12 2.08 -0.34 1.25; O13 2.84 -1.42 1.41; N14 0.89 3.02 0.87; O15 0.66 4.09 1.65; Mo(s) -0.21 0.01 -1.59; Mo(s) -2.43 -1.28 -0.61; Mo(s) 2.01 -1.29 -0.68; Mo(s) -0.31 2.54 -0.68; Mo(s) -0.34 -2.57 0.17; Mo(s) -2.50 1.22 0.15; Mo(s) 2.10 1.51 0.28; Mo(s) 4.24 -2.49 0.09; Mo(s) -0.15 5.19 0.12"}}, "notes": ["Whatever has over nine atoms other than H is in a wider cell than the rest. Each energy is taken against its own cell's clean slab."], "doubts": ["Some of these results are doubtful; see the notes after them."], "notes_on_the_results": {"doubts": ["MoCp(CO)* has a ring that lies on the slab, and holds its Mo by only one carbon, so it's well on the way to splitting.", "On a rigid slab the saddle has no imaginary mode, so its lowest one is left out of the rates."]}, "run_times": ["a search for a fragment's poses with the learned potential PET-MAD (123 atoms): 1,399 s on 16 vCPUs (AMD EPYC).", "a search for a step's saddles with the learned potential PET-MAD (123 atoms): 1,398 s on 16 vCPUs (AMD EPYC).", "rev-vdW-DF2 search for a saddle and its ends in our DFT code, with the learned potential PET-MAD choosing the steps (123 atoms): 7,710 s on 16 vCPUs (Intel Xeon).", "rev-vdW-DF2 relaxation of a slab in our DFT code (108 atoms): 110 s on 16 vCPUs (AMD EPYC).", "rev-vdW-DF2 single point on a slab in our DFT code, with a search for lower electronic states, 3 runs (108 to 123 atoms): 54 to 899 s each on 16 vCPUs (AMD EPYC).", "r²SCAN+rVV10 single point on a slab in our DFT code, with a search for lower electronic states, 2 runs (108 to 123 atoms): 330 to 1,185 s each on 16 vCPUs (Intel Xeon).", "optB88-vdW single point on a slab in our DFT code, with a search for lower electronic states, 2 runs (108 to 123 atoms): 64 to 217 s each on 16 vCPUs (AMD EPYC, Intel Xeon).", "RPBE single point on a slab in our DFT code, with a search for lower electronic states, 2 runs (108 to 123 atoms): 70 to 109 s each on 16 vCPUs (AMD EPYC, Intel Xeon).", "searches for saddles and their ends with a learned potential, and not DFT (123 atoms): 37 s on one shared H100.", "rev-vdW-DF2 force constants of an adsorbate by finite differences in our DFT code, 3 runs (123 atoms): 1,402 to 4,482 s each on 16 vCPUs (AMD EPYC, Intel Xeon)."]}